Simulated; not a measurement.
{"formula": "Zn2Si2SbAs3", "space_group": "C2", "property": "point defect", "of": {"defect": "Zn vacancy"}, "method": {"name": "HSE06 supercell at one k-point, with the atoms held where r²SCAN left them after a search in PBEsol, and corrected for its size", "program": "VASP 6.6.1, with our DFT code for the band gap and the permittivities, and pydefect 0.10.1 for the correction"}, "notes": ["Charges from +2 to −2 were calculated, in a supercell of 48 atoms whose images lie 10.6 Å apart. There, at one mean-value k-point, away from Γ, VASP relaxed 35 defect structures with PBEsol, and then, with r²SCAN, the best at each charge that the defect held. A relaxation stops, often at its first step in the second functional, once it is predicted to gain under 4 meV more in the first or 8 meV in the second, and that gain is counted. One that runs out of steps may have up to 50 meV left. The size correction (after Kumagai and Oba) uses a static permittivity of 13.1 to 13.9 by axis.", "At a charge of 0 or above, the vacancy's holes can bond the anions around it in many ways. So further starting structures brought those anions together, or moved one towards the empty site. The most promising new structures, if any, were also relaxed in r²SCAN, and count where it finds them clearly lower. A still lower one isn't ruled out."], "caution": "Some of these results are doubtful; see the notes after them.", "values": {"host_band_gap_eV": 1.38, "stable_charges": [0, -1, -2], "transition_levels": [{"charges": "0/-1", "above_valence_band_eV": null, "below_conduction_band_eV": null}, {"charges": "-1/-2", "above_valence_band_eV": null, "below_conduction_band_eV": null}]}, "structure": {"cell": {"a": 12.498, "b": 5.71, "c": 5.738, "beta": 116.67}, "sites": [["Zn", "4c", 0.1306, 0, 0.8673], ["Si", "4c", 0.1291, 0.5255, 0.3906], ["Sb", "2a", 0, 0.2702, 0], ["As", "2b", 0, 0.755, 0.5], ["As", "4c", 0.2499, 0.2658, 0.7359]], "relaxed_in": "r²SCAN", "starting_structure": "a calculated one, made by putting other elements into a structure from the Materials Project or the Crystallography Open Database and relaxing it with the learned potential PET-OMat"}, "ground_state": {"method": "r²SCAN", "program": "our DFT code", "energy_above_hull_meV_per_atom": 32, "magnetic_order": "none"}, "notes_on_the_results": {"notes": ["VASP then ran HSE06 on five of the defect's structures and on the perfect cell, with the atoms held. Those are the states that were stable in r²SCAN or might become so, and the hybrid hasn't tested any other charge. The valence-band top is the perfect cell's highest level, moved by r²SCAN's step from its k-point to the true top, and the gap of 1.4 eV is HSE06's by our DFT code. These values leave out spin–orbit coupling, which narrows the ground state's gap by 0.09 eV.", "A carrier is widely spread in the hybrid. In so small a cell its exchange with itself and the size correction then make its level too deep, so that isn't settled. In our tests such acceptors came out 0.15 to 0.35 eV deeper than measured.", "As the Fermi level rises through the gap, the defect's charge goes from 0 to −1, then −2. (0/−1) isn't settled, and came out 0.22 eV above the valence-band top and 1.16 eV below the conduction-band bottom. (−1/−2) isn't settled, and came out 0.53 eV above the valence-band top and 0.85 eV below the conduction-band bottom. No positive state was found to be stable in the gap (though the crossing (+1/0) lies only 0.11 eV inside the valence band).", "Counting from the valence-band top, the study from r²SCAN's energies, in the same gap, has (0/−1) at 0.08 eV; (−1/−2) at 0.38 eV.", "At a charge of −2, its 3 nearest As (at first 2.44 to 2.48 Å away) move about 0.15 Å inwards, and its nearest Sb (at first 2.60 Å away) moves about 0.35 Å inwards. At a charge of −1, with one unpaired electron and 36% of the atoms' spin on one Sb, its 3 nearest As (at first 2.44 to 2.48 Å away) move about 0.15 Å inwards, and its nearest Sb (at first 2.60 Å away) moves about 0.3 Å inwards. At a charge of 0, its 3 nearest As (at first 2.44 to 2.48 Å away) move about 0.2 Å inwards, and its nearest Sb (at first 2.60 Å away) moves about 0.4 Å inwards.", "At a charge of 0 and −1 a carrier has a wide orbital, which in so small a cell gains up to 0.12 eV too much by exchange with itself, so it may be bound that much less.", "In r²SCAN another spin lay about as low at a charge of 0. The hybrid wasn't run with that spin, so such a charge may be more stable than it seems here.", "The remaining notes are on the crystal's structure and ground state.", "Without spin–orbit coupling, a narrow gap in r²SCAN of a compound of Sb, Te, Hg or Tl can be too wide as well as too narrow."], "on_the_method": {"known_error": "This sort of defect wasn't checked systematically, but donors' levels deeper than 0.1 eV were 0.3 eV from measured ones on average, and anion vacancies' 0.5 eV."}}, "run_times": {"this_property": ["Our DFT code, r²SCAN single point (8 atoms, 48 k-points): 6 s on 4 vCPUs (AMD EPYC 9R45).", "Our DFT code, HSE06 single point with band energies (8 atoms, 75 k-points, bands at 2 k-points): 1.7 min on 16 vCPUs (AMD EPYC).", "Our DFT code, r²SCAN single point with band energies (8 atoms, 5×5×5 k-mesh, bands at 4 k-points): 13 s on 4 vCPUs (Intel Xeon 6975P-C).", "Our DFT code, r²SCAN DFPT Γ-point phonons, permittivity and Born charges with their ground state (8 atoms, 128 k-points, 432-point k-mesh for the density and further k-points of its own for the field's response): 4.8 min on 16 vCPUs (AMD EPYC).", "pydefect, finite-size charge corrections, 30 runs: 2 to 3 s each on 4 vCPUs (AMD EPYC), summing to 84 s.", "Its runs, timed or not, include those on the perfect crystal, and the semilocal search for the defect's structures."]}}